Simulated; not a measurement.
{"formula": "YZrP2", "space_group": "R-3m", "property": "relaxed structure and formation energy", "method": {"name": "r²SCAN", "program": "dft", "known_error": "On compounds other than oxides and halides in our tests, it missed measured formation enthalpies by 0.06 eV per atom and volumes by 1.6% on average. Its competing phases and elements may have used any of our builds. Put on one zero, their energies agreed within 0.13 meV per atom in nine of ten, but about one magnetic run in fifty ended in another state."}, "notes": ["A learned potential took the relaxation's first steps, and DFT finished it. No distortion of lower symmetry was looked for, except any that an order of spins or orbitals brings, so the crystal may be unstable against one.", "The hull is built from a list of measured and predicted phases of these elements, in the same method. Most of those were relaxed by a learned potential and then loosely by DFT, which in a few left the potential's cell as it was.", "In our tests the cohesive energies of 22 transition metals missed by 0.4 eV per atom on average, and a compound carries its elements' errors in proportion.", "The states at the Fermi level are averaged over about 0.1 eV.", "The formation energy is relative to hcp Y (ferromagnetic in r²SCAN, unlike the real metal; the moments lower that metal by about 40 meV per Y atom), ω-Zr (lower in r²SCAN than its usual form) and black P (measured enthalpies usually start from red P or else from white P, which lies higher).", "Our list of phases has no other structure of this formula, so none was compared."], "structure": {"cell": {"a": 3.851, "c": 19.088}, "sites": [["Y", "3a", 0, 0, 0], ["Zr", "3b", 0, 0, 0.5], ["P", "6c", 0, 0, 0.2449]], "relaxed_in": "r²SCAN", "before_relaxation": {"source": "a calculated one from the Alexandria database", "space_group": "R-3m", "cell": {"a": 3.854, "c": 19.092}, "sites": [["Y", "3a", 0, 0, 0], ["Zr", "3b", 0, 0, 0.5], ["P", "6c", 0, 0, 0.2451]]}}, "values": {"formation_energy_eV_per_atom": -1.697, "energy_above_hull_meV_per_atom": 17, "cohesive_energy_eV_per_atom": 5.84, "band_gap_eV": 0.0, "states_at_fermi_level_per_eV_per_atom": 0.39, "unenhanced_sommerfeld_coefficient_mJ_per_K2_per_mol_of_atoms": 0.92, "density_g_per_cm3": 4.92, "volume_Å3_per_atom": 20.43, "magnetic_order": "none", "dimensions_of_bonding": 3, "is_polar": false, "nearest_neighbours_Å": {"Zr–P": 2.68, "Y–P": 2.79}, "neighbours": {"Y": "6 P at 2.79 Å [YP₆ octahedron]", "Zr": "6 P at 2.68 Å [ZrP₆ octahedron]", "P": "3 Zr at 2.68 Å and 3 Y at 2.79 Å"}, "shortest_distances_of_other_pairs_Å": {"Y–Y": 3.85, "Zr–Zr": 3.85, "Y–Zr": 3.88}, "lowest_mixture_of_other_formulas": [{"formula": "YP", "space_group": "Fm-3m", "share_of_atoms": 0.5, "formation_energy_eV_per_atom": -1.872, "structure_is_from": "the Materials Project"}, {"formula": "ZrP", "space_group": "P6_3/mmc", "share_of_atoms": 0.5, "formation_energy_eV_per_atom": -1.557, "structure_is_from": "the Materials Project"}], "energy_above_that_mixture_meV_per_atom": 17}, "notes_on_the_results": {"notes": ["Through its 6 P, Y shares edges with 6 Y and 6 Zr, and corners with 6 Zr. Through its 6 P, Zr shares edges with 6 Y and 6 Zr, and corners with 6 Y.", "No lower state came from starting with parallel or opposed spins."]}, "run_times": {"relaxation_and_ground_state": ["The learned potential PET-MAD, first guess at the structure, which DFT may not use (4 atoms): 14 s on 4 vCPUs (AMD EPYC).", "r²SCAN single point, 7 runs: from 5 s (4 atoms, 512 k-points, light settings) to 9 s (8 atoms, 256 k-points, spin-polarised, light settings) on 4 vCPUs (AMD EPYC), summing to 48 s.", "r²SCAN single point, 2 runs (8 atoms, spin-polarised, light settings): 8 s (256 k-points) and 9 s (250 k-points) on 16 vCPUs (AMD EPYC).", "r²SCAN relaxation (4 atoms, 500 k-points, 4 steps): 9 s on 4 vCPUs (AMD EPYC).", "r²SCAN relaxation (4 atoms, 2,916 k-points, 4 steps): 7 s on 16 vCPUs (AMD EPYC).", "r²SCAN single point with band energies (4 atoms, 500 k-points, bands at 300 k-points): 8 s on 4 vCPUs (AMD EPYC).", "Together these used 12 vCPU-minutes."]}}